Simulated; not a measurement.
{"formula": "SrMnO2I", "space_group": "Cmcm", "property": "effective masses", "method": {"name": "r²SCAN+U without spin–orbit coupling or phonons, as the bare bands' conductivity masses, averaged over each edge's carriers at 300 K", "program": "The DFT code and BoltzTraP2 26.3.1", "known_error": "We have no test on magnets, whose masses depend strongly on the functional and the U."}, "notes": ["A carrier's mass is the harmonic mean over directions.", "The distance to the next band is the least at one k-point, among the states within 0.1 eV of the edge.", "Spin–orbit coupling on its heavy atoms can change the masses markedly.", "The moments are held in their order, which a real crystal may have lost at 300 K. Another order, even of nearly the same energy, can halve or double a heavy mass.", "Values are capped at 50 mₑ. A heavier mass is only rough, and the interpolation's noise can make it far too light.", "These masses can depend strongly on the U, and with the same U two codes differed by a quarter in one of our tests. Real carriers in such a crystal may hop as small polarons, which are left out.", "The remaining notes are on the crystal's structure and ground state.", "In our tests on oxides, the gap in r²SCAN with a U missed measured ones by 0.5 eV on average, and was about as often too wide as too narrow.", "With spin–orbit coupling a gap in r²SCAN+U is usually too narrow, so it needn't be nearer the real one than the gap without.", "r²SCAN+U can choose the wrong magnetic order, or give one to a crystal that really has none."], "values": {"electron_mass_mₑ": 2.6, "electron_masses_by_direction_mₑ": {"along c": 0.89, "along a": 30, "along b": "over 50"}, "electron_density_of_states_mass_mₑ": 9.4, "effective_density_of_conduction_states_at_300_K_per_cm3": 7.2e+20, "distance_to_the_next_conduction_band_of_its_spin_eV": 0.0, "hole_mass_mₑ": 0.98, "hole_masses_by_direction_mₑ": {"along a": 0.61, "along c": 0.72, "along b": "over 50"}, "hole_density_of_states_mass_mₑ": 6.3, "effective_density_of_valence_states_at_300_K_per_cm3": 4e+20, "distance_to_the_next_valence_band_of_its_spin_eV": 0.0}, "structure": {"cell": {"a": 5.884, "b": 13.241, "c": 5.535}, "sites": [["Sr", "4c", 0, 0.1024, 0.25], ["Mn", "4c", 0, 0.4927, 0.25], ["O", "8e", 0.28, 0, 0], ["I", "4c", 0, 0.7433, 0.25]], "relaxed_in": "r²SCAN+U (U = 1.7 eV on Mn)", "starting_structure": "a calculated one from the Alexandria database"}, "ground_state": {"method": "r²SCAN+U", "program": "dft", "energy_above_hull_meV_per_atom": 0, "magnetic_order": "antiferromagnetic"}, "notes_on_the_results": {"notes": ["Electrons: 0.89 mₑ along c, 29.9 along a and 88 along b, with a harmonic mean of 2.57. Their density-of-states mass, with all bands and valleys, is 9.37 mₑ. Two bands of one spin meet at the edge, to within 5 meV.", "Holes: 0.61 mₑ along a, 0.72 along c and 51 along b, with a harmonic mean of 0.98. Their density-of-states mass, with all bands and valleys, is 6.33 mₑ. Two bands of one spin meet at the edge, to within 5 meV.", "The magnetic cell is twice as large as the crystal's primitive cell. That folds the bands, so the next band can be the same one, brought from another wavevector.", "The interpolation failed our checks on a uniform k-mesh of 120 points, so these masses are from one of 336, with any finer points near the band edges."]}, "run_times": {"this_property": ["r²SCAN+U single point with band energies, 17 runs (20 atoms, 96 k-points, spin-polarised): from 18 s (bands at 2 k-points) to 2.8 min (bands at 320 k-points) on 16 vCPUs, summing to 22 min.", "BoltzTraP2, band interpolation and Boltzmann transport (20 atoms, 12 bands, 803 irreducible k-points): 23 s on 4 vCPUs (Intel Xeon).", "BoltzTraP2, band interpolation and Boltzmann transport (20 atoms, 12 bands, 2,246 irreducible k-points): 3.4 min on 32 vCPUs (AMD EPYC).", "Together these used 7.6 vCPU-hours."]}}